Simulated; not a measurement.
{"formula": "C14H20CoN18S2", "space_group": "P-1", "property": "magnetic ordering temperature, exchange couplings and magnons", "method": {"name": "r²SCAN+rVV10 fit to collinear orders' energies, with a classical Monte Carlo", "program": "The DFT code and UppASD 6.0.2", "known_error": "On insulators in our tests, it came within a quarter of the measured ordering temperature for 8 of 17, and was mostly too high."}, "notes": ["These values belong to the calculated collinear order, which may well not be the real one, and another order would have others.", "The couplings are from the energies of collinear orders, with the relaxed crystal held. 12 runs were made, in cells of up to 110 atoms. The k-meshes have 12 points.", "The remaining notes are on the crystal's structure and ground state.", "Without a U, the gap in r²SCAN+rVV10 of a compound with moments on an open d shell can be several times too narrow.", "r²SCAN+rVV10 can choose the wrong magnetic order, or give one to a crystal that really has none."], "caution": "Some of these results are doubtful; see the notes after them.", "structure": {"cell": {"a": 6.423, "b": 8.897, "c": 10.838, "alpha": 68.64, "beta": 84.03, "gamma": 79.34}, "sites": [["Co", "1a", 0, 0, 0], ["C", "2i", 0.0535, 0.3531, 0.8104], ["C", "2i", 0.0398, 0.3159, 0.3994], ["C", "2i", 0.1329, 0.6419, 0.6991], ["C", "2i", 0.2657, 0.2806, 0.3459], ["C", "2i", 0.3014, 0.122, 0.318], ["C", "2i", 0.3305, 0.8061, 0.2188], ["C", "2i", 0.4016, 0.9007, 0.8487], ["N", "2i", 0.0876, 0.2403, 0.9288], ["N", "2i", 0.1232, 0.4864, 0.8075], ["N", "2i", 0.1543, 1.0178, 0.7107], ["N", "2i", 0.1818, 0.3074, 0.9972], ["N", "2i", 0.205, 0.4552, 0.925], ["N", "2i", 0.1982, 0.9623, 0.8407], ["N", "2i", 0.2506, 0.9028, 0.1221], ["N", "2i", 0.3235, 0.9914, 0.6415], ["N", "2i", 0.4803, 0.9182, 0.7265], ["H", "2i", 0.0193, 0.6592, 0.2699], ["H", "2i", 0.0033, 0.2094, 0.4838], ["H", "2i", 0.0276, 0.4138, 0.4395], ["H", "2i", 0.121, 0.7324, 0.7463], ["H", "2i", 0.2034, 0.1279, 0.2399], ["H", "2i", 0.2891, 0.6325, 0.6493], ["H", "2i", 0.2716, 0.0198, 0.4075], ["H", "2i", 0.3017, 0.3812, 0.2557], ["H", "2i", 0.3752, 0.2696, 0.4206], ["H", "2i", 0.4924, 0.8481, 0.9365], ["S", "2i", 0.4346, 0.6734, 0.3531]], "relaxed_in": "r²SCAN+rVV10", "starting_structure": "a measured one from the Crystallography Open Database"}, "values": {"curie_temperature_K": null}, "ground_state": {"method": "r²SCAN+rVV10", "program": "dft", "energy_above_hull_meV_per_atom": 285, "magnetic_order": "ferromagnetic", "kind_of_order_is_decided_in_this_method": false}, "notes_on_the_results": {"notes": ["The fit is too poor for any of the figures below to be given as a value. Such a misfit comes from couplings of more than two spins, from orbitals that are filled differently in different orders, or from longer couplings than could be fitted.", "They are fitted to E = −Σ J e·e over pairs of unit vectors, so a positive J favours parallel spins. There are 3 couplings, out to 10.8 Å, which take in those of longer bonds. Of the couplings, 2 are too small to tell from none, and taken as none. The fit misses the energies by 0.00 meV per spin, where those energies span 0.00 meV per spin. The spins are Co 3.0 μB, by the orders' net moments.", "No coupling reaches 0.01 meV, so its spins are as good as free, and there are no values.", "The remaining notes are on the crystal's structure and ground state.", "Its volume ends 6% smaller than in the measured structure from which it began. The calculation leaves out thermal and zero-point expansion.", "The magnetic order is undecided, since the lowest states are too close to rank with confidence."]}, "run_times": {"this_property": ["r²SCAN+rVV10 single point, 12 runs (110 atoms, 12 k-points, spin-polarised): 31 to 65 s each on 16 vCPUs (AMD EPYC), summing to 8.6 min."]}}